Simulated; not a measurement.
{"formula": "K2CdPdO4", "space_group": "P2/m", "property": "spin–orbit splittings at the band edges", "method": {"name": "r²SCAN with spin–orbit coupling", "program": "dft", "known_error": "In our tests on 11 semiconductors with no atom heavier than tellurium, r²SCAN's split-off energies were typically 5% under the measured ones (in Carrier and Wei, arXiv:cond-mat/0403409), while its gaps are usually too narrow, and its spin splittings have had only one test against measurement (Sakano et al., arXiv:1205.3005)."}, "notes": ["The bands, and so the gap, were made self-consistent with spin–orbit coupling, with no atom moved.", "The crystal has an inversion, which with time reversal keeps every level twofold, so no band's spins are split.", "Coordinates of k are in the reciprocal axes of the conventional cell.", "The remaining notes are on the crystal's structure and ground state.", "The gap of an oxide of Zn, Cd, In or tetravalent Sn in r²SCAN is often half the real one."], "values": {"r²SCAN_gap_without_the_coupling_eV": 0.4, "r²SCAN_gap_with_the_coupling_eV": 0.4, "valence_top_at": "zone-boundary point k = (0, 0, 0.5)", "conduction_bottom_at": "zone-boundary point k = (0, 0.5, 0)", "valence_spin_splitting_meV": 0, "valence_spin_splitting_coefficient_α_eV_Å": 0, "conduction_spin_splitting_meV": 0, "conduction_spin_splitting_coefficient_α_eV_Å": 0}, "structure": {"cell": {"a": 5.854, "b": 3.231, "c": 6.232, "beta": 108.53}, "sites": [["K", "1a", 0, 0, 0], ["K", "1e", 0.5, 0.5, 0], ["Cd", "1f", 0, 0.5, 0.5], ["Pd", "1g", 0.5, 0, 0.5], ["O", "2m", 0.2619, 0, 0.6818], ["O", "2n", 0.3081, 0.5, 0.322]], "relaxed_in": "r²SCAN", "starting_structure": "a calculated one from the Alexandria database"}, "ground_state": {"method": "r²SCAN", "program": "dft", "energy_above_hull_meV_per_atom": 25, "magnetic_order": "none"}, "notes_on_the_results": {"notes": ["Without the coupling, neither edge is a threefold level that lies clear of the other bands, so no split-off energy is given."]}, "run_times": {"this_property": ["r²SCAN+SOC single point with band energies (8 atoms, 140 k-points, with a search for the band edges over many further k-points): 21 s on 16 vCPUs (Intel Xeon)."]}}